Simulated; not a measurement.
{"formula": "VFe4Ir", "space_group": "C2/m", "property": "Mössbauer parameters", "of": {"nucleus": "193Ir"}, "method": {"name": "r²SCAN", "program": "dft", "known_error": "These runs use the DFT code's usual PAW data, as the ground state did."}, "notes": ["The hyperfine field rests on the calculated magnetic order, leaves out its orbital and dipolar parts, which can be as large, and isn't given as a value. It has hardly been tested at this nucleus, and may be several times off.", "Spin–orbit coupling is left out, which can move the gradients at and beside Ir. In our tests it moved some heavy elements' by next to nothing, and Bi's in Bi₂Se₃ by over half.", "The gradients are those of the magnetic state, whose order, uneven filling of the orbitals or slight distortion can give a site a gradient or an asymmetry that the structure's symmetry forbids.", "Where the asymmetry is near 1, the signs and Vzz's axis say little.", "The remaining notes are on the crystal's structure and ground state.", "r²SCAN puts the magnetic metals Cr, Fe and Co too low in energy beside many of their compounds, so one that has been made can seem unstable, most of all where that element is among its competing phases.", "r²SCAN can give a metal moments that are too large, or that the real one lacks, and can choose the wrong order."], "values": {"sites": {"Ir": {"isomer_shift_mm_per_s": 0.65, "quadrupole_splitting_mm_per_s": 0.65, "Vzz_1e21_V_per_m2": 3.8, "asymmetry": 0.83, "Vzz_axis": "along b", "contact_hyperfine_field_T": null}}}, "structure": {"cell": {"a": 9.351, "b": 2.948, "c": 5.761, "beta": 107.99}, "sites": [["V", "2a", 0, 0, 0], ["Fe", "4i", 0.3288, 0, 0.6682], ["Fe", "4i", 0.3294, 0, 0.161], ["Ir", "2c", 0, 0, 0.5]], "relaxed_in": "r²SCAN", "starting_structure": "a calculated one from the Alexandria database"}, "ground_state": {"method": "r²SCAN", "program": "dft", "energy_above_hull_meV_per_atom": 32, "magnetic_order": "ferrimagnetic"}, "notes_on_the_results": {"notes": ["The parameters are for atoms at rest. Velocities are for the γ ray of 73 keV. The splitting has the sign of eQVzz, for the ground level's tabulated quadrupole moment Q of +751 mb (Stone, IAEA, INDC(NDS)-0833, 2021).", "At Ir the calculation gives a contact hyperfine field of −114.0 T, counted as positive along the crystal's net spin moment.", "By Löwdin's projections in the DFT code, Ir's d orbitals hold 8.10 electrons, and dxy + dx²−y² − (dxz + dyz)/2 − dz² is +0.04, with z along the axis of Vzz. These counts move charge from anions to cations, so they compare only between sites with like neighbours, and to about 0.03 electron. A positive imbalance makes Vzz more positive, but uneven p orbitals, which aren't counted, often outweigh it.", "The isomer shift is against Ir metal, from the density at the nucleus by a straight line that is fitted to the measured shifts of 7 sites. So few sites make the known error itself unsure, and five of them are complex ions, which we calculated in salts of our own choice."]}, "run_times": {"this_property": ["r²SCAN single point with electric field gradients (6 atoms, 5,670 k-points, spin-polarised): 94 s on 16 vCPUs (Intel Xeon).", "r²SCAN single point with electric field gradients on a coarser k-mesh as a check (6 atoms, 2,695 k-points, spin-polarised): 53 s on 16 vCPUs (Intel Xeon).", "r²SCAN single point (6 atoms, 1,152 k-points, spin-polarised): 38 s on 16 vCPUs (AMD EPYC).", "Together these used 49 vCPU-minutes."]}}